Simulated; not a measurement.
{"formula": "GdCu2", "space_group": "Imma", "property": "Mössbauer parameters", "of": {"nucleus": "155Gd"}, "method": {"name": "r²SCAN", "program": "dft", "known_error": "In our tests its isomer shifts missed 17 measured ones by 0.02 mm/s on average, of a range of 0.7."}, "notes": ["The parameters are for atoms at rest. Velocities are for the γ ray of 86.5 keV. The coupling is eQVzz, for the ground level's tabulated quadrupole moment Q of +1270 mb (Stone, IAEA, INDC(NDS)-0833, 2021).", "The isomer shift is against a source in SmPd₃, from the density at the nucleus by a straight line that is fitted to the measured shifts of 17 sites. Thirteen of those sites are in closely related silicides, and none is in an oxide. In our tests on three metals, Vzz was 0.4 to 1.6 times the measured one.", "Spin–orbit coupling is left out, which can move the gradients at and beside Gd. In our tests it moved some heavy elements' by next to nothing, and Bi's in Bi₂Se₃ by over half.", "The gradients are those of the magnetic state, whose order, uneven filling of the orbitals or slight distortion can give a site a gradient or an asymmetry that the structure's symmetry forbids.", "The remaining notes are on the crystal's structure and ground state.", "r²SCAN can choose the wrong magnetic order in a metal."], "caution": "The crystal's structure or ground state is in some doubt; see the notes after the results.", "structure": {"cell": {"a": 4.282, "b": 6.887, "c": 7.292}, "sites": [["Gd", "4e", 0, 0.25, 0.0432], ["Cu", "8h", 0, 0.0536, 0.665]], "relaxed_in": "r²SCAN", "starting_structure": "a calculated one from the Materials Project"}, "values": {"sites": {"Gd": {"isomer_shift_mm_per_s": 0.17, "quadrupole_coupling_mm_per_s": -1.21, "Vzz_1e21_V_per_m2": -2.75, "asymmetry": 0.46, "Vzz_axis": "along a"}}}, "ground_state": {"method": "r²SCAN", "program": "dft", "energy_above_hull_meV_per_atom": 0, "magnetic_order": "antiferromagnetic"}, "notes_on_the_results": {"notes": ["No hyperfine field is given, since in our tests at Eu and Gd its contact part was 3 to 8 times the whole measured field.", "The remaining notes are on the crystal's structure and ground state.", "Learned potentials relaxed some other structures of this formula and put them higher, and DFT didn't calculate them, so one may still be lower."]}, "run_times": {"this_property": ["r²SCAN single point with electric field gradients, 2 runs (12 atoms, spin-polarised): 59 s (432 k-points) and 1.9 min (1,024 k-points) on 16 vCPUs (AMD EPYC)."]}}